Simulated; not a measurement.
{"formula": "Au3AsS3", "space_group": "R3c", "property": "Seebeck coefficient against doping and temperature", "of": {"carriers": "electrons"}, "method": {"name": "Boltzmann equation at a constant relaxation time, on r²SCAN's bands with spin–orbit coupling", "program": "The DFT code and BoltzTraP2 26.3.1", "known_error": "In our only tests with gaps over 1 eV in r²SCAN, on three oxides and TiCoSb, whose gaps reach 2.2 eV, it fell short of all 14 measured coefficients, typically by a third."}, "notes": ["BoltzTraP2 interpolated the bands from 110 k-points that symmetry leaves distinct, and misses further points near the edges by about 3 meV.", "Each mass is that of one parabolic band with as many electrons and the same conductivity or Seebeck coefficient.", "The values without an axis are for grains of all orientations side by side.", "While one sign of carrier conducts, the coefficient depends on how the relaxation time changes with energy, and not on its length. The second set of values has scattering in proportion to the density of states, which in doped crystals missed measurements by more, nearly always falling short, and sometimes had the wrong sign.", "The highest power factor is sought among the dopings of 10¹⁷ to 10²¹ per cm³ that give the coefficient the carriers' own sign, and leave the Fermi level within 0.5 eV of the gap.", "Doping only moves the Fermi level in the static crystal's bands, which is crude at 10²¹ per cm³. Phonon drag and polarons are left out, and whether the crystal can be so doped or so heated isn't calculated.", "The remaining notes are on the crystal's structure and ground state.", "The gap in r²SCAN is typically 20 to 30% too narrow, by our tests."], "caution": "Some of these results are doubtful; see the notes after them.", "values": {"net_doping_per_cm3": [1e+18, 1e+19, 1e+20, 1e+21], "seebeck_coefficient_microvolt_per_K": {"300 K": [-475, -287, -153, -40], "600 K": [-617, -421, -237, -74], "900 K": [-674, -476, -282, -100]}, "seebeck_coefficient_with_scattering_by_density_of_states_microvolt_per_K": {"300 K": [-376, -186, -42, -18], "600 K": [-499, -303, -130, -31], "900 K": [-576, -379, -192, -49]}, "seebeck_coefficient_by_axis_microvolt_per_K": {"a": {"300 K": [-480, -292, -158, -40], "600 K": [-622, -425, -240, -71], "900 K": [-675, -477, -282, -96]}, "c": {"300 K": [-466, -277, -144, -40], "600 K": [-609, -413, -231, -78], "900 K": [-673, -476, -283, -109]}}, "conductivity_over_relaxation_time_1e18_per_ohm_m_s": {"300 K": [0.066, 0.66, 6.0, 43], "600 K": [0.054, 0.54, 5.1, 38], "900 K": [0.044, 0.44, 4.2, 32]}, "conductivity_over_relaxation_time_by_axis_1e18_per_ohm_m_s": {"a": {"300 K": [0.061, 0.6, 5.7, 43], "600 K": [0.052, 0.52, 5.0, 37], "900 K": [0.043, 0.43, 4.1, 31]}, "c": {"300 K": [0.078, 0.76, 6.5, 43], "600 K": [0.059, 0.58, 5.4, 38], "900 K": [0.046, 0.46, 4.4, 34]}}, "undoped_seebeck_coefficient_microvolt_per_K": {"900 K": -920}, "undoped_seebeck_coefficient_with_scattering_by_density_of_states_microvolt_per_K": {"900 K": -960}, "undoped_seebeck_coefficient_by_axis_microvolt_per_K": {"a": {"900 K": -906}, "c": {"900 K": -946}}, "undoped_conductivity_over_relaxation_time_1e18_per_ohm_m_s": {"900 K": 0.00023}, "undoped_conductivity_over_relaxation_time_by_axis_1e18_per_ohm_m_s": {"a": {"900 K": 0.00023}, "c": {"900 K": 0.00024}}, "undoped_carriers_of_each_sign_per_cm3": {"900 K": 4800000000000000.0}, "fermi_level_above_the_conduction_band_bottom_eV": {"300 K": [-0.07, 0.0, 0.08, 0.24], "600 K": [-0.22, -0.1, 0.03, 0.23], "900 K": [-0.4, -0.22, -0.04, 0.2]}, "conductivity_mass_in_electron_masses": {"300 K": [0.42, 0.43, 0.47, 0.66], "600 K": [0.52, 0.52, 0.55, 0.75], "900 K": [0.64, 0.64, 0.67, 0.88]}, "seebeck_mass_in_electron_masses": {"300 K": [0.86, 0.91, 1.4, 1.3], "600 K": [1.3, 1.3, 1.4, 1.3], "900 K": [1.4, 1.4, 1.4, 1.2]}, "highest_power_factor_over_relaxation_time_1e10_W_per_m_K2_s": {"300 K": 17, "600 K": 35, "900 K": 45}, "doping_at_that_power_factor_per_cm3": {"300 K": 2e+20, "600 K": 3e+20, "900 K": 4e+20}, "seebeck_coefficient_at_that_power_factor_microvolt_per_K": {"300 K": -112, "600 K": -159, "900 K": -177}, "gap_of_these_bands_eV": 1.76}, "structure": {"cell": {"a": 10.879, "c": 9.099}, "sites": [["Au", "18b", 0.0421, 0.4485, 0], ["As", "6a", 0, 0, 0.1219], ["S", "18b", 0.2104, 0.0899, 0.4914]], "relaxed_in": "r²SCAN", "starting_structure": "a guess, made by putting other elements into another crystal's structure, and relaxing or resizing it with learned potentials"}, "ground_state": {"method": "r²SCAN", "program": "dft", "energy_above_hull_meV_per_atom": 25, "magnetic_order": "none"}, "notes_on_the_results": {"notes": ["The bands have a gap of 1.76 eV, against a gap of 1.82 eV without spin–orbit coupling.", "Within 0.3 eV of their bottom, the conduction bands have minima at a point near k = (0, 0, 0.5) (2 valleys), at a point near k = (0.37, 0, 0.12) (6 valleys, in one spin–orbit branch, 0.08 eV higher) and at a point near k = (0.43, 0, 0.13) (6 valleys, in one spin–orbit branch, 0.10 eV higher). Here k is in the reciprocal axes of the conventional cell. Valleys with a barrier of under 15 meV between them count as one. Where the coupling parts the spins, a valley that is named for a point may lie beside it.", "The undoped values hang on the gap, and the coefficient above all on the assumption that electrons and holes have the same relaxation time. At 900 K they hold only for a perfect crystal, since a real one's defects can outnumber so few carriers. At 900 K the coefficient can be tens of μV/K off, since the sums count no state over 18 kT from the Fermi level. At 300 and 600 K the gap is too wide for the sums to give them.", "The remaining notes are on the crystal's structure and ground state.", "Learned potentials relaxed some other structures of this formula and put them higher, and DFT didn't calculate them, so one may still be lower."]}, "run_times": {"this_property": ["r²SCAN+SOC single point with band energies, 3 runs (14 atoms, 54 k-points): from 31 s (bands at 24 k-points) to 55 s (bands at 72 k-points) on 16 vCPUs (Intel Xeon), summing to 2.1 min.", "BoltzTraP2, band interpolation and Boltzmann transport (14 atoms, 26 bands, 110 irreducible k-points): 5 s on 4 vCPUs (AMD EPYC).", "BoltzTraP2, band interpolation and search for valleys (14 atoms, 26 bands, 110 irreducible k-points): 2 s on 4 vCPUs (AMD EPYC).", "Together these used 34 vCPU-minutes."]}}